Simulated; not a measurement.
{"title": "Selective deposition: binding and first reactions of Hf(NMe₂)₄ [tetrakis(dimethylamido)hafnium] on bare RuO₂(110)", "notation": "A star marks what is bound to the surface. NMe₂ is dimethylamido.", "series": [{"series": "Selective deposition: Hf(NMe₂)₄ [tetrakis(dimethylamido)hafnium] on each surface", "what_changes": "the surface"}, {"series": "Selective deposition: each precursor on bare RuO₂(110)", "what_changes": "the precursor"}], "method": {"slab": "The slab was cut from the bulk crystal, with 3 trilayers. The lowest is held at the bulk's places. For this record DFT relaxed all but the 36 held atoms of the slab's 108 (Ru₃₆O₇₂), in a periodic cell of 11.25 by 11.25 Å at 112° (1.18 nm²) that is 30 Å high.", "dft": "Plane-wave PAW DFT, with a cutoff of 540 eV (around which the plane waves fade out), a 3×3 mesh of k-points centred on Γ, Gaussian smearing of 0.2 eV and a dipole correction. Each gas is one molecule in a box, at the same cutoff. Structures were converged on r²SCAN+rVV10's own forces, to 0.03 eV/Å unless a doubt says otherwise, by our optimiser, in which a learned potential only chooses the next point. Each energy is then a single point with a search for lower electronic states, magnetic ones included. That search keeps the slab's magnetic order.", "search_for_poses": "Poses of the whole molecule were proposed by the learned potential PET-MAD-S 1.6.0, the learned potential PET-OMat-S 1.0.0 and another learned potential, from 320 starts and by brief heating. DFT relaxed 6 of the lowest. The bound state is the lowest that stayed whole, of those and of the reactions' own starts, and a lower one may exist.", "search_for_reactions": "The sorts of reaction were chosen by rule, from the molecule's groups and the face's sites. Each was searched with the potential PET-MAD (PET-MAD-S 1.6, learned from r²SCAN without spin), with D3(BJ) added, from many docked starts at a few sites of each kind and from the lowest poses, by climbing from half-made bonds and by driving them. DFT followed the likeliest paths of the likeliest sorts, going by their tops and by how firmly their products are held. A product is its own path's, and a lower one may lie at another site. A saddle has a negative curvature in DFT, and was followed down on both sides. No barrier was searched for between the gas, the bound state and a path's own start. A lower path, or another reaction altogether, may exist.", "warnings": "The optimiser's points go through the program's interface for dynamics, which can warn of a trajectory's energy whenever the search jumps to an unrelated structure. A real change of electronic state at a given structure shows against its single point, and is then listed as a doubt.", "states": "All of these are r²SCAN+rVV10's, unless a key names another method. An atom's number is its place in the cell, and a bonded neighbour is any atom within about 1.3 times the sum of the covalent radii, which at a saddle can be a mere contact. Energies count from the surface before the step, with any arriving gas far away. An imaginary wavenumber is from DFT's curvature along a direction that the optimiser's model gave, so its size is a lower limit. Atoms' moments are Hirshfeld's. Where a molecule has no bound empty level, its LUMO is a state of its box. A d band's centre is taken from 10 eV below the Fermi level to 5 eV above. The dipole is the whole cell's, and is positive where its positive end is on top. Positions are those of the molecule and the atoms that hold it, with the vacuum along +z."}, "known_errors": ["This method's transition states missed our check against measurements: r²SCAN+rVV10 put 18 of 19, mostly of small molecules on silicon and metals, lower against the gas than experiments do, and was off by 0.38 eV on average (76% of their mean size, or 3.7 decades in a rate at 250 °C), and rev-vdW-DF2 by 0.30 eV (59%). A second check judged r²SCAN+rVV10's mean errors by pass marks that we fixed beforehand. Its measurements are mostly of small molecules, and its desorptions mostly of weakly bound ones, near 200 K. The 55 free-energy barriers to desorption from metals were 22% off, mostly too high, which passes, but is no better than guessing one value for all (rev-vdW-DF2 was 30% off, mostly too low, and misses). Without Au and Ag r²SCAN+rVV10's error is 32%, which would miss. The 31 on bare oxides and graphite were 18% off, which passes (rev-vdW-DF2 was 29% off, and misses). The 20 prefactors of desorption were 1.5 decades off, mostly too high, which only just passes, but is no better than guessing one value for all. The 16 free-energy barriers to a first reaction on metals were 26% off, mostly too low, which misses (rev-vdW-DF2 was 26% off, mostly too low, and misses). The 14 free-energy barriers to a layer's decomposition on metals were 51% off, mostly too high, which misses, and is no better than guessing one value for all (rev-vdW-DF2 was 50% off, and misses). The worst was four times too high, in a perfect layer that left its fragments no free site, and 3 more layers gave no value. The 10 chances that a precursor reacts at a collision were 4.2 decades off, too high in 8, which misses, and is no better than guessing one value for all (rev-vdW-DF2 was 4.0 decades off, too high in 8, and misses). About half of those references are our estimates from the dose that saturates a face, whereas the calculation is for its best site. The 12 chances that H₂ or CH₄ reacts at a collision with a metal were 1.6 decades off, too high in 12, which passes (rev-vdW-DF2 was 1.0 decades off, too high in 10, and passes). The 43 full layers' densities were 27% off, which misses. On metals the outcome was right for 42 of 43 molecules that react on heating, and 18 of 27 that leave whole, which misses. Another 5 of its slowest cases hadn't ended. No rate was checked for a precursor of Mo, Ru or Hf, on a native oxide, or for any precursor on a layer.", "In r²SCAN+rVV10, 39 bound states moved by 0.02 eV on average (1% of the binding), and by 0.2 eV at most. The tops of 34 fastest reactions moved by 0.11 eV (11% of the barrier): four were lower by 0.1 to 0.5 eV, and three were higher, the worst by 0.8 and 1.2 eV. Once a slower reaction's top fell by 0.5 eV, which made it the fastest. Both searches share their potentials and their rules for sites, so they can miss the same path.", "Outside the rates, energies are electronic ones, extrapolated to no smearing, with no zero-point, thermal or entropy terms and no spin–orbit coupling. They hold for this slab and coverage, and the slab's size wasn't varied for this case.", "The face is one ideal slab, without steps, defects or impurities other than any that its description names, and it carries one such molecule in each cell.", "These are calculated steps on ideal slabs, and no forecast of whether or where a film grows, even where the methods agree. A rule that we built on such steps called 22 of 50 published cases of selective deposition rightly (44%), where always saying “no selectivity” gets 25."], "binding": {"value": {"quantity": "adsorption energy, which is negative where it binds. With its sign turned it's the barrier to desorption, if none lies in the way of adsorption", "eV": {"r²SCAN+rVV10": -4.79, "optB88-vdW": -4.43, "rev-vdW-DF2": -4.06, "RPBE": -0.24}}, "relaxed_poses_above_the_lowest_in_r²SCAN+rVV10_eV": "0.00, 0.00, 0.00, 0.66, 0.88, 1.26. These are the relaxations' own energies, before any search for a lower magnetic state.", "held_by": "3 bonds between its Hf and the face's O and 2 bonds between its N and the face's Ru", "shortest_distances_Å": {"its Hf to the face's O": 2.08, "its N to the face's Ru": 2.15}, "its_most_stretched_bond": "Hf–N, by 18%", "states": {"the surface alone": {"bonded_neighbours_Å": {"Ru87": "O103 1.91, O105 1.91, O93 1.95, O99 1.95, O75 2.04, O73 2.04", "O105": "Ru87 1.91, Ru90 1.91"}, "bader_charges_e": {"Ru87": 1.98, "O105": -0.82}, "moments_muB": {"cell": 10.12, "Ru87": 1.36, "O105": 0.41}, "work_function_eV": 5.67, "d_band_centres_from_the_fermi_level_eV": {"Ru87": -1.47}, "cell's_moment_by_method_muB": {"r²SCAN+rVV10": 10.1, "rev-vdW-DF2": 6.4, "optB88-vdW": 6.9, "RPBE": 7.6}, "dipole_e_Å": 0.07}, "the free molecule": {"bonded_neighbours_Å": {"Hf109": "N111 2.03, N129 2.03, N138 2.04, N120 2.04"}, "bader_charges_e": {"Hf109": 2.4}, "homo_lumo_gap_eV": {"r²SCAN+rVV10": 4.44}}, "the bound molecule": {"bonded_neighbours_Å": {"Ru87": "O99 1.90, O73 1.97, O75 1.97, O93 2.00, O103 2.02, O105 2.04", "O105": "Ru87 2.04, Ru90 2.05, Hf109 2.08", "Hf109": "O105 2.08, O103 2.12, O93 2.31, N111 2.16, N129 2.21, N138 2.40, N120 2.41"}, "bader_charges_e": {"Ru87": 1.77, "O105": -1.09, "Hf109": 2.58, "sum over the atoms from the gas": 1.17}, "moments_muB": {"cell": 9.63, "Ru87": 1.05, "O105": 0.09, "Hf109": -0.02}, "work_function_eV": 3.94, "dipole_e_Å": 1.21}}, "vibrations": {"method": "r²SCAN+rVV10, harmonic, with imaginary wavenumbers written as negative", "moving_atoms": "C8H24HfN4O3", "zero_point_energy_less_the_reactants_eV": 0.17, "wavenumbers_per_cm": [3266, 3235, 3186, 3177, 3129, 3108, 3098, 3097, 3040, 3038, 3032, 3014, 2985, 2977, 2974, 2967, 2959, 2955, 2931, 2926, 2919, 2911, 2776, 2752, 1519, 1504, 1502, 1494, 1487, 1483, 1477, 1475, 1473, 1466, 1462, 1459, 1456, 1455, 1451, 1447, 1442, 1440, 1430, 1420, 1412, 1398, 1392, 1390, 1252, 1229, 1215, 1206, 1195, 1168, 1149, 1143, 1121, 1117, 1106, 1083, 1081, 1079, 1078, 1064, 1052, 1044, 1031, 1025, 958, 948, 917, 908, 661, 584, 582, 567, 541, 534, 507, 495, 482, 469, 457, 452, 427, 397, 389, 381, 367, 344, 329, 323, 312, 304, 286, 275, 263, 256, 247, 234, 229, 226, 216, 210, 197, 191, 184, 174, 168, 148, 130, 126, 126, 117, 104, 89, 85, 67, 50, 42]}, "positions_Å": "O73 9.71 8.77 12.31; O75 7.12 10.52 12.31; Ru79 7.94 6.13 13.62; Ru81 5.32 7.89 13.61; Ru87 8.44 9.68 13.50; Ru90 5.80 11.36 13.59; O93 7.32 8.04 13.67; O99 9.50 11.25 13.62; O103 9.55 8.61 14.81; O105 7.04 10.32 14.84; Hf109 7.72 8.64 15.87; C110 6.64 9.53 18.69; N111 7.43 8.52 18.01; C112 8.21 7.78 18.97; H113 5.84 9.07 19.29; H114 7.26 10.12 19.39; H115 6.19 10.23 17.99; H116 8.85 8.44 19.57; H117 8.84 7.04 18.48; H118 7.56 7.25 19.68; C119 4.54 9.37 16.14; N120 5.35 8.22 15.73; C121 4.78 7.10 16.50; H122 4.36 9.33 17.22; H123 4.97 10.33 15.88; H124 3.52 9.32 15.69; H125 5.07 6.15 16.08; H126 3.69 7.13 16.46; H127 5.10 7.16 17.54; C128 10.22 9.91 17.36; N129 8.92 10.23 16.83; C130 8.55 11.59 17.06; H131 10.47 8.86 17.21; H132 10.28 10.14 18.44; H133 10.99 10.51 16.86; H134 7.58 11.81 16.60; H135 8.52 11.84 18.13; H136 9.30 12.26 16.61; C137 9.61 6.02 16.17; N138 8.22 6.30 15.77; C139 7.44 5.29 16.50; H140 9.66 5.83 17.25; H141 9.96 5.07 15.72; H142 10.31 6.80 15.91; H143 7.35 5.56 17.56; H144 6.45 5.17 16.08; H145 7.93 4.31 16.44"}, "notes_on_the_binding": ["In optB88-vdW the atoms' moments differ much from r²SCAN+rVV10's in the surface alone and the bound molecule.", "In rev-vdW-DF2 the atoms' moments differ much from r²SCAN+rVV10's in the surface alone and the bound molecule.", "In RPBE the atoms' moments differ much from r²SCAN+rVV10's in the surface alone and the bound molecule."], "reactions": [{"sort": "scission of its Hf–NMe₂ bond", "equation": "Hf(NMe₂)₄ → Hf(NMe₂)₃* + NMe₂*", "reacting_bonds": {"where_the_path's_search_began": "with the molecule's Hf brought to an O atom bonded to three Ru, and its N to a Ru atom bonded to five O", "bonds_to_break": ["Hf109–N120"], "pairs_that_the_search_drew_together": ["Hf109–O91", "N120–Ru80"]}, "outcome": "No barrier was found along this path. DFT followed it downhill to the reacted state. It starts 0.86 eV below the reactants apart, with the gas's nearest atom 2.6 Å from one of the surface's. The product has a lower form, which a learned potential found and DFT relaxed, and the way to it wasn't calculated. The reaction energy is that form's.", "values": [{"quantity": "reaction energy with all the products on the surface, from the reactants apart", "eV": {"r²SCAN+rVV10": -6.48, "optB88-vdW": -6.18, "rev-vdW-DF2": -5.83, "RPBE": -1.72}}], "notes": ["In optB88-vdW the atoms' moments differ much from r²SCAN+rVV10's in the surface before the step, the path's end and the settled product.", "In rev-vdW-DF2 the atoms' moments differ much from r²SCAN+rVV10's in the surface before the step, the path's end and the settled product.", "In RPBE the atoms' moments differ much from r²SCAN+rVV10's in the surface before the step, the path's end and the settled product."], "states": [{"state": "the path's start", "is": "no minimum, but the point from which DFT's free relaxation began, as the potential's search placed it", "energy_eV": -0.86, "lengths_Å": {"Hf109–N120": 2.04, "Hf109–O91": 5.53, "N120–Ru80": 4.56}}, {"state": "the path's end", "is": "a minimum", "energy_eV": -4.42, "lengths_Å": {"Hf109–N120": 3.95, "Hf109–O91": 4.72, "N120–Ru80": 3.78}, "bonded_neighbours_Å": {"Ru80": "O68 1.85, O101 1.96, O91 1.97, O92 1.97, O102 1.98", "O91": "Ru85 1.94, Ru80 1.97, Ru79 1.99", "Hf109": "N129 2.06, N138 2.11, N111 2.11, O105 2.08, O103 2.13", "N120": "C121 1.44, C119 1.44, Ru79 1.89"}, "bader_charges_e": {"Ru80": 1.73, "O91": -0.95, "Hf109": 2.52, "N120": -0.97, "sum over the atoms from the gas": 1.06}, "moments_muB": {"cell": 10.35, "Ru80": -0.88, "O91": 0.01, "Hf109": -0.01, "N120": 0.02}, "work_function_eV": 4.38, "dipole_e_Å": 0.92, "other_bonds_since_the_reactants": "Ru79–N120, Ru83–H135, O103–Hf109 and O105–Hf109 formed"}, {"state": "the settled product", "bonded_neighbours_Å": {"Ru80": "O68 1.85, O101 1.95, O102 1.97, O91 1.98, O92 1.98", "O91": "Ru85 1.94, Ru80 1.98, Ru79 1.99", "Hf109": "N138 2.04, N129 2.30, N111 2.30, O103 2.07, O105 2.11, O99 2.27", "N120": "C121 1.44, C119 1.44, Ru79 1.89"}, "bader_charges_e": {"Ru80": 1.72, "O91": -0.96, "Hf109": 2.55, "N120": -0.97}, "moments_muB": {"cell": 9.57, "Ru80": -0.86, "O91": 0.02, "Hf109": 0.0, "N120": 0.0}, "work_function_eV": 4.21, "dipole_e_Å": 1.04}], "positions_Å": {"the settled product": "O68 -0.80 4.36 11.54; Ru79 -3.39 6.07 13.61; Ru80 -0.81 4.33 13.39; Ru82 1.73 2.59 13.61; Ru83 4.35 0.83 13.61; Ru85 -0.30 7.80 13.58; O91 -1.40 6.21 13.62; O92 1.14 4.46 13.71; O99 2.34 0.68 13.59; O101 -2.76 4.20 13.55; O102 -0.24 2.45 13.51; O103 2.56 -1.63 14.85; O105 0.11 0.04 14.85; Hf109 2.01 0.15 15.77; C110 0.13 2.57 16.28; N111 1.51 2.39 15.79; C112 2.26 3.45 16.50; H113 0.13 2.66 17.37; H114 -0.29 3.52 15.90; H115 -0.54 1.77 15.99; H116 3.23 3.61 16.07; H117 2.36 3.21 17.56; H118 1.72 4.40 16.42; C119 -4.54 6.69 16.22; N120 -3.47 6.04 15.50; C121 -2.51 5.29 16.27; H122 -4.55 7.76 15.98; H123 -5.51 6.26 15.92; H124 -4.42 6.57 17.29; H125 -2.65 5.45 17.34; H126 -1.50 5.60 16.00; H127 -2.61 4.22 16.05; C128 4.87 1.66 16.50; N129 4.27 0.56 15.74; C130 4.96 -0.64 16.25; H131 4.64 2.62 16.07; H132 5.96 1.57 16.50; H133 4.53 1.63 17.55; H134 4.52 -1.57 15.92; H135 6.03 -0.62 15.93; H136 4.96 -0.61 17.34; C137 2.08 -1.89 18.11; N138 1.87 -0.52 17.70; C139 1.63 0.34 18.84; H140 2.27 -2.53 17.25; H141 2.93 -1.98 18.80; H142 1.20 -2.29 18.64; H143 1.52 1.38 18.52; H144 0.71 0.06 19.37; H145 2.45 0.30 19.56"}}, {"sort": "scission of one of its C–H bonds", "equation": "Hf(NMe₂)₄ → C₈H₂₃HfN₄* + H*, by C–H scission", "reacting_bonds": {"where_the_path's_search_began": "at a C bonded to three H and one N, over one Ru atom", "bonds_to_break": ["C130–H136"], "pairs_that_the_search_drew_together": ["H136–Ru82", "C130–Ru82"]}, "outcome": "One saddle was found on the path.", "values": [{"quantity": "barrier, from the bound molecule to the highest saddle", "eV": {"r²SCAN+rVV10": 0.24, "optB88-vdW": 0.05, "rev-vdW-DF2": 0.03, "RPBE": 0.26}, "agreement": "The slab's 3 methods with dispersion span 0.21 eV, or 88% of r²SCAN+rVV10's value."}, {"quantity": "energy of the highest saddle, from the reactants apart", "eV": {"r²SCAN+rVV10": -4.55, "optB88-vdW": -4.38, "rev-vdW-DF2": -4.03, "RPBE": 0.01}}, {"quantity": "reaction energy with all the products on the surface, from the reactants apart", "eV": {"r²SCAN+rVV10": -4.85, "optB88-vdW": -4.68, "rev-vdW-DF2": -4.3, "RPBE": -0.3}}], "notes": ["In optB88-vdW the atoms' moments differ much from r²SCAN+rVV10's in the surface before the step, the path's start, the saddle and the path's end.", "In rev-vdW-DF2 the atoms' moments differ much from r²SCAN+rVV10's in the surface before the step, the path's start, the saddle and the path's end.", "In RPBE the atoms' moments differ much from r²SCAN+rVV10's in the surface before the step, the path's start, the saddle and the path's end."], "states": [{"state": "the saddle", "is": "a saddle", "energy_eV": -4.55, "lengths_Å": {"C130–H136": 1.39, "H136–Ru82": 1.79, "C130–Ru82": 3.14}, "imaginary_wavenumber_per_cm": 301, "bonded_neighbours_Å": {"Ru82": "H136 1.79, O92 1.97, O99 1.97, O94 1.97, O70 1.98, O102 1.98", "C130": "H134 1.09, H135 1.09, H136 1.39, N129 1.33", "H136": "C130 1.39, Ru82 1.79"}, "bader_charges_e": {"Ru82": 1.65, "C130": 0.59, "H136": -0.12, "sum over the atoms from the gas": 0.93}, "moments_muB": {"cell": 8.35, "Ru82": -1.05, "C130": 0.0, "H136": -0.01}, "work_function_eV": 4.45, "dipole_e_Å": 0.88, "other_bonds_since_the_reactants": "Ru79–N138, Ru81–N120, O93–Hf109, O103–Hf109 and O105–Hf109 formed"}, {"state": "the path's end", "is": "a minimum", "energy_eV": -4.85, "lengths_Å": {"C130–H136": 2.41, "H136–Ru82": 1.62, "C130–Ru82": 3.7}, "bonded_neighbours_Å": {"Ru82": "H136 1.62, O92 1.95, O94 1.97, O102 1.97, O99 1.98, O70 2.04", "C130": "H134 1.08, H135 1.09, N129 1.27", "H136": "Ru82 1.62"}, "bader_charges_e": {"Ru82": 1.68, "C130": 0.75, "H136": -0.22, "sum over the atoms from the gas": 1.0}, "moments_muB": {"cell": 8.22, "Ru82": -1.18, "C130": 0.0, "H136": -0.01}, "work_function_eV": 4.2, "dipole_e_Å": 1.04, "other_bonds_since_the_reactants": "Ru79–N138, Ru81–N120, O93–Hf109, O103–Hf109 and O105–Hf109 formed"}]}], "rates": {"about": "Rates are by transition-state theory, from each named method's energies on r²SCAN+rVV10's structures, with a value for each temperature. The spread is the range of the methods' logarithms. rev-vdW-DF2 and optB88-vdW are close kin, so their agreement shows little. Gases are ideal, with their translation, rigid rotation, symmetry number and spin. Calculated vibrations are r²SCAN+rVV10's harmonic ones, of the whole molecule and of the surface's light atoms that it engages. A small imaginary one counts as real, and any under 50 cm⁻¹ is raised to that. Estimated vibrations come from a rule of ours, which turns a gas's rigid motions into soft vibrations and is fitted to calculated ones, so their prefactors are only typical ones. On 919 calculated states, most of them outside that fit, it misses the free energy's thermal part by 12% on average (about 13-fold in a rate at 280 °C), and by far more with bulky ligands, so it's shifted to match a like calculated state where there is one. Every site is taken to cover 0.2 nm², to match the calculated one, to ignore its neighbours and to trap each molecule that strikes it while it's empty. Desorption follows from that by detailed balance. “At once” marks a constant over kT/h, about 10¹³ s⁻¹, where this theory fails and no spread is given. A reaction's rate is how fast an unreacted site is converted for good, if that were its only reaction. A product can fall back until its by-product leaves, or until a further step uses it up, which is assumed to take a second. Only the time that a site spends unreacted is counted, so a rate can exceed that step's. A reaction with no barrier, whose product lies below the bound molecule, is taken straight from the gas, with no wait as that molecule, so its rate is an upper limit. The rate includes the wait for a molecule, so it can't exceed the collisions, and methods that all reach that limit may still differ on the barrier. Tunnelling, other conformers and a weakly bound molecule's free gliding are left out, so the spread isn't the whole error. These are single steps on an ideal face, and not rates of growth.", "celsius": [150, 250, 350, 450], "gas_pressure_Pa": 10, "log10_collisions_with_a_site_per_second": [4.1, 4.1, 4.0, 4.0], "the_whole_molecule": {"vibrations": "calculated", "entropy_of_adsorption_J_per_mol_K_at_250_C_and_1_bar": -313, "desorption": {"log10_prefactor_per_second_at_250_C": 24.2, "arrhenius_activation_energy_eV_at_250_C": {"r²SCAN+rVV10": 4.65, "rev-vdW-DF2": 3.92, "optB88-vdW": 4.29}, "log10_rate_constant_per_second": {"r²SCAN+rVV10": [-31.1, -20.5, -13.4, -8.2], "rev-vdW-DF2": [-22.5, -13.5, -7.5, -3.1], "optB88-vdW": [-26.8, -17.1, -10.5, -5.7], "spread": [8.6, 7.0, 5.9, 5.1]}}, "log10_share_of_sites_taken_if_it_did_not_react": {"r²SCAN+rVV10": [0.0, 0.0, 0.0, 0.0], "rev-vdW-DF2": [0.0, 0.0, 0.0, 0.0], "optB88-vdW": [0.0, 0.0, 0.0, 0.0], "spread": [0.0, 0.0, 0.0, 0.0]}}, "reactions": [{"equation": "Hf(NMe₂)₄ → Hf(NMe₂)₃* + NMe₂*", "note": "No barrier was found on the path to its product, so its rate is an upper limit.", "vibrations": "calculated", "log10_chance_that_a_colliding_molecule_reacts_before_it_leaves": {"r²SCAN+rVV10": [0.0, 0.0, 0.0, 0.0], "rev-vdW-DF2": [0.0, 0.0, 0.0, 0.0], "optB88-vdW": [0.0, 0.0, 0.0, 0.0], "spread": [0.0, 0.0, 0.0, 0.0]}, "log10_rate_per_site_per_second_if_it_were_the_only_reaction": {"r²SCAN+rVV10": [4.1, 4.1, 4.0, 4.0], "rev-vdW-DF2": [4.1, 4.1, 4.0, 4.0], "optB88-vdW": [4.1, 4.1, 4.0, 4.0], "spread": [0.0, 0.0, 0.0, 0.0]}}, {"equation": "Hf(NMe₂)₄ → C₈H₂₃HfN₄* + H*, by C–H scission", "note": "By r²SCAN+rVV10 at 150 °C its product mostly falls back, so its rate rests on the assumed further step, and would be higher if that is quicker.", "vibrations": "calculated and estimated", "over_its_transition_state_from_the_bound_molecule": {"log10_prefactor_per_second_at_250_C": 13.0, "log10_rate_constant_per_second": {"r²SCAN+rVV10": [9.9, 10.5, 10.9, 11.2], "rev-vdW-DF2": [12.4, 12.5, 12.6, 12.6], "optB88-vdW": [12.2, 12.3, 12.4, 12.5], "spread": [2.5, 2.0, 1.7, 1.4]}}, "log10_rate_per_site_per_second_if_it_were_the_only_reaction": {"r²SCAN+rVV10": [0.8, 0.6, 0.5, 0.4], "rev-vdW-DF2": [2.9, 2.3, 1.9, 1.6], "optB88-vdW": [3.0, 2.4, 2.0, 1.7], "spread": [2.2, 1.8, 1.5, 1.3]}}]}, "notes_on_the_results": {"doubts": ["This slab's lowest state is magnetic in r²SCAN+rVV10, and more weakly so in RPBE, which wasn't checked against a measurement."]}, "run_times": ["placing of the adsorbate's starts, by geometry alone: 10 s on 4 vCPUs (AMD EPYC).", "relaxations with a learned potential, and not DFT, 2 runs (145 atoms): 2 to 77 s each on one shared H100.", "anneals by molecular dynamics, and relaxations with a learned potential, and not DFT, 3 runs (145 atoms): 37 to 67 s each on one shared H100.", "search for poses with the learned potential PET-MAD-S 1.6.0 and D3 (145 atoms): 1,655 s on 16 vCPUs (Intel Xeon).", "search for poses with the learned potential PET-OMat-S 1.0.0 and D3 (145 atoms): 998 s on 16 vCPUs (Intel Xeon).", "r²SCAN+rVV10 relaxation, with the learned potential PET-MAD choosing the steps, 9 runs (108 to 145 atoms): 638 to 3,715 s each on 32 vCPUs (AMD EPYC, Intel Xeon).", "r²SCAN+rVV10 single point, with a search for lower electronic states, 9 runs (108 to 145 atoms): 507 to 2,284 s each on 32 vCPUs (AMD EPYC, Intel Xeon).", "r²SCAN+rVV10 relaxation of a molecule in the DFT code, with the learned potential PET-MAD choosing the steps (37 atoms): 101 s on 16 vCPUs (AMD EPYC).", "r²SCAN+rVV10 single point of a molecule in the DFT code, with a search for lower electronic states (37 atoms): 54 s on 16 vCPUs (AMD EPYC).", "search for the step's paths with the learned potential PET-MAD and D3(BJ), 2 runs (145 atoms): 5,170 to 7,325 s each on 16 vCPUs (AMD EPYC).", "r²SCAN+rVV10 search for saddles and their ends in the DFT code, with the learned potential PET-MAD choosing the steps, 2 runs (145 atoms): 7,894 to 11,061 s each on 32 vCPUs (Intel Xeon).", "rev-vdW-DF2 single point, with a search for lower electronic states, 4 runs (108 to 145 atoms): 255 to 400 s each on 32 vCPUs (AMD EPYC).", "optB88-vdW single point, with a search for lower electronic states, 4 runs (108 to 145 atoms): 238 to 655 s each on 32 vCPUs (AMD EPYC, Intel Xeon).", "RPBE single point, with a search for lower electronic states, 4 runs (108 to 145 atoms): 282 to 526 s each on 32 vCPUs (AMD EPYC).", "rev-vdW-DF2 single point of a molecule in the DFT code, with a search for lower electronic states (37 atoms): 31 s on 16 vCPUs (AMD EPYC).", "optB88-vdW single point of a molecule in the DFT code, with a search for lower electronic states (37 atoms): 23 s on 16 vCPUs (AMD EPYC).", "RPBE single point of a molecule in the DFT code, with a search for lower electronic states (37 atoms): 22 s on 16 vCPUs (AMD EPYC).", "rev-vdW-DF2 single points on 3 structures in the DFT code, with a search for lower electronic states (145 atoms): 1,454 s on 32 vCPUs (Intel Xeon).", "optB88-vdW single points on 3 structures in the DFT code, with a search for lower electronic states (145 atoms): 1,123 s on 32 vCPUs (AMD EPYC).", "RPBE single points on 3 structures in the DFT code, with a search for lower electronic states (145 atoms): 2,006 s on 32 vCPUs (Intel Xeon).", "r²SCAN+rVV10 force constants by finite differences in the DFT code, 8 runs (108 to 145 atoms): 1,743 to 16,224 s each on 32 vCPUs (AMD EPYC, Intel Xeon).", "r²SCAN+rVV10 force constants by finite differences in the DFT code (37 atoms): 1,843 s on 16 vCPUs (AMD EPYC)."]}